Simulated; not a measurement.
{"formula": "Cs2HgSn3S8", "space_group": "P2_12_12_1", "property": "the gap and the moments in a hybrid functional", "method": {"name": "a hybrid functional, starting from the crystal as relaxed in r²SCAN+rVV10", "program": "dft", "settings": {"hybrid": "r2SCAN0"}, "run_in": "r²SCAN0", "as_run": ["The DFT code calculated the crystal as relaxed in r²SCAN+rVV10, with no atom moved, in r²SCAN0, which has 25% exact exchange at every range, with the rest of exchange and correlation from r²SCAN."], "in_general": "Bands and any moments are made self-consistent in the hybrid from the ground state's magnetic order, with atoms held and without spin–orbit coupling. The less a crystal screens, the more exact exchange it needs. In our tests against 125 nonmagnetic solids' measured gaps, HSE06 was mostly nearer where PBE0 gave under 5 eV, which averaged 0.5 too wide. PBE0 was nearer above. Beyond 6.5 eV both fell short. The DFT code gives the levels and the moments, and our own scripts find the band edges among them."}, "notes": ["The DFT code calculated the crystal as relaxed in r²SCAN+rVV10, with no atom moved, in r²SCAN0, which has 25% exact exchange at every range, with the rest of exchange and correlation from r²SCAN."], "structure": {"cell": {"a": 7.676, "b": 12.216, "c": 17.966}, "sites": [["Cs", "4a", 0.2353, 0.1836, 0.1594], ["Cs", "4a", 0.2468, 0.1297, 0.5515], ["Hg", "4a", 0.0262, 0.9956, 0.3488], ["Sn", "4a", 0.0147, 0.4787, 0.653], ["Sn", "4a", 0.2318, 0.4242, 0.9845], ["Sn", "4a", 0.2364, 0.4487, 0.322], ["S", "4a", 0.0059, 0.1013, 0.7385], ["S", "4a", 0.0018, 0.614, 0.5518], ["S", "4a", 0.0246, 0.8815, 0.2283], ["S", "4a", 0.0334, 0.8687, 0.4617], ["S", "4a", 0.2305, 0.8625, 0.8528], ["S", "4a", 0.2316, 0.6282, 0.1594], ["S", "4a", 0.2365, 0.6178, 0.9506], ["S", "4a", 0.2421, 0.6422, 0.3575]], "relaxed_in": "r²SCAN+rVV10", "starting_structure": "a measured one from the Crystallography Open Database"}, "values": {"band_gap_by_r²SCAN0_in_eV": 3.51}, "notes_on_the_results": {"notes": ["Band gap (r²SCAN0): 3.51 eV, direct, at Γ. r²SCAN+rVV10's own gap is 1.99 eV, and direct."]}, "run_times": {"this_calculation": ["r²SCAN0 single point with band energies (56 atoms, 4 k-points, bands at 6 k-points): 5.4 min on 32 vCPUs (AMD EPYC)."]}}